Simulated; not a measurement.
{"formula": "BeSe", "space_group": "P6_3mc", "property": "point defect", "of": {"defect": "interstitial Li"}, "method": {"name": "r²SCAN supercell at one k-point, searched from several starting structures in PBEsol, corrected for its size, and set against HSE06's band edges", "program": "VASP 6.6.1, with our DFT code for the band edges and the permittivity, and pydefect 0.10.1 for the correction"}, "notes": ["Charges from +1 to −1 were calculated, in a supercell of 56 atoms whose images lie 9.6 Å apart. There, at one mean-value k-point, away from Γ, VASP relaxed nine defect structures with PBEsol, and then, with r²SCAN, the best at each charge that the defect held. A relaxation stops, often at its first step in the second functional, once it is predicted to gain under 4 meV more in the first or 8 meV in the second, and that gain is counted. One that runs out of steps may have up to 50 meV left. The size correction (after Kumagai and Oba) uses a static permittivity of 7.3 to 7.7 by axis.", "The remaining notes are on the crystal's structure and ground state.", "The gap in r²SCAN is typically 20 to 30% too narrow, by our tests."], "caution": "Some of these results are doubtful; see the notes after them.", "structure": {"cell": {"a": 3.64, "c": 6.004}, "sites": [["Be", "2b", "1/3", "2/3", 0], ["Se", "2b", "1/3", "2/3", 0.3738]], "relaxed_in": "r²SCAN", "starting_structure": "a calculated one from the Alexandria database"}, "values": {"host_band_gap_eV": 4.12, "stable_charges": [1, 0], "transition_levels": [{"charges": "+1/0", "above_valence_band_eV": 4.03, "below_conduction_band_eV": 0.1, "kind": "shallow donor"}], "formation_energy_with_fermi_level_at_valence_band_top_eV": {"+1": -0.54, "0": 3.49}, "formation_energy_with_fermi_level_in_mid_gap_eV": 1.52, "growth_for_these_energies": {"favours_the_defect": "most", "chemical_potentials_from_elements_at_0_K_eV": {"Li": -1.21}, "in_equilibrium_with": ["elemental Be", "solid Li₂Se from the Materials Project"]}}, "ground_state": {"method": "r²SCAN", "program": "our DFT code", "energy_above_hull_meV_per_atom": 7, "magnetic_order": "none"}, "notes_on_the_results": {"notes": ["Aligned by the mean electrostatic potential, HSE06's valence-band top lies 0.32 eV below r²SCAN's, and its conduction-band bottom 0.09 eV above r²SCAN's, whose gap is 3.71 eV with the supercell's settings. Unless it is said below, a deep level stays put while those edges move, so its depth changes by that edge's shift.", "The level (+1/0) is shallow: no deeper state of its electron was found by a search that began in PBEsol, and a hydrogen-like model with a calculated band mass of 0.39 free-electron masses binds it by roughly 0.097 eV.", "At a charge of +1, it has 3 Be at 2.42 Å and 6 Se at 2.50 to 2.70 Å.", "From its element at 0 K, whatever else that would form, it costs 1.21 eV less.", "With the Fermi level at the valence-band top, the formation energy is 8.57 eV at a charge of −1. By these runs that charge is never stable, and in a larger cell the defect may not keep it.", "With the Fermi level less than 0.54 eV above the valence-band top its energy is below zero, so it would form until it had pushed the Fermi level back.", "Only the nearest neighbours are listed, so longer bonds may be left out. HSE06 often makes so wide a gap too narrow, by a few tenths of an eV or, in the widest, by over 2 eV, so levels may lie further from one edge or both than is given, and one just inside the true gap may be missed. The edges' error also passes into the formation energies of charged states, and of those with a shallow or localised carrier.", "The remaining notes are on the crystal's structure and ground state.", "The crystal lies 7 meV per atom above another structure of this formula, one from the Materials Project in space group F-43m."], "on_the_method": {"known_error": "This sort of defect wasn't checked systematically, but donors' levels deeper than 0.1 eV were 0.4 eV from measured ones on average, and anion vacancies' 0.6 eV; formation energies were 0.5 eV off for Schottky and Frenkel pairs, nearly all in halides, and a like calculation of neutral oxygen vacancies was 0.8 eV off."}}, "run_times": {"this_property": ["Our DFT code, r²SCAN single point (4 atoms, 196 k-points): 4 s on 4 vCPUs (Intel Xeon).", "Our DFT code, HSE06 single point with band energies (4 atoms, 75 k-points, bands at 4 k-points): 7 s on 16 vCPUs (AMD EPYC).", "Our DFT code, r²SCAN single point with band energies (4 atoms, 320 k-points, bands at 4 k-points): 4 s on 4 vCPUs (Intel Xeon).", "Our DFT code, r²SCAN DFPT Γ-point phonons, permittivity and Born charges with their ground state (4 atoms, 196 k-points, further k-points of its own for the field's response): 19 s on 4 vCPUs (AMD EPYC).", "pydefect, finite-size charge corrections, 9 runs: 2 s each on 4 vCPUs (Intel Xeon), summing to 18 s.", "Its runs, timed or not, include those on the perfect crystal, and any on an element, but not those behind its hull of competing phases."]}}